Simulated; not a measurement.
{"formula": "SnO2", "space_group": "Pbcn", "property": "elastic stiffness", "method": {"name": "r²SCAN, from the stresses under strains of about 1% with the atoms relaxed, at 0 K", "program": "dft", "known_error": "In our tests of r²SCAN on semiconductors and insulators without moments, the bulk modulus was typically 6% from the measured one (167 crystals), and the shear modulus 4%, mostly too high (57)."}, "notes": ["The constants are the independent ones, in Voigt's notation, with x along a and y in the plane of a and b.", "The first three moduli are a polycrystal's, as Hill's means of Reuss's and Voigt's bounds, and they give the sound speeds and the Debye temperature. The hydrostatic bulk modulus is a single crystal's, in the limit of zero pressure. The minimum conductivity is Cahill's estimate of what vibrations alone would carry in the same solid fully disordered, at high temperature, and isn't the crystal's.", "An elastically stable crystal can still have unstable vibrations.", "The values leave out spin–orbit coupling.", "The remaining notes are on the crystal's structure and ground state.", "A real form can lie above another if it is made at high pressure or temperature. DFT can also misrank two forms, as r²SCAN puts rutile above anatase, and hcp Co above bcc.", "The gap of an oxide of Zn, Cd, In or tetravalent Sn in r²SCAN is often half the real one."], "values": {"bulk_modulus_GPa": 196, "shear_modulus_GPa": 96.3, "young_modulus_GPa": 248, "poisson_ratio": 0.29, "elastically_stable": true, "elastic_constants_GPa": {"C11": 245, "C12": 160, "C13": 147, "C22": 301, "C23": 127, "C33": 358, "C44": 93.3, "C55": 119, "C66": 141}, "density_g_per_cm3": 6.95, "hydrostatic_bulk_modulus_GPa": 194, "bulk_modulus_bounds_GPa": [194, 197], "shear_modulus_bounds_GPa": [90.7, 102], "universal_anisotropy_index": 0.63, "bulk_over_shear_modulus": 2.03, "young_moduli_along_x_y_z_GPa": [139, 193, 264], "linear_compressibilities_along_x_y_z_per_TPa": [2.28, 1.57, 1.3], "longitudinal_sound_speed_km_per_s": 6.83, "transverse_sound_speed_km_per_s": 3.72, "mean_sound_speed_km_per_s": 4.15, "debye_temperature_K": 540, "minimum_lattice_thermal_conductivity_W_per_m_K": 1.5}, "measured": ["Measured on SnO2 (P42/mnm): Debye temperature 570 K.", "Measured on SnO2 (rutile, P42/mnm): Debye temperature 563 K.", "Measured on SnO2 (P42/mnm): Poisson's ratio 0.29 (298 K).", "Measured on SnO2 (P42/mnm): Young's modulus 233 GPa.", "Measured on SnO2 (P42/mnm): Young's modulus 263 GPa (298 K).", "Measured on SnO2 (P42/mnm): bulk modulus 203 GPa (polycrystal, ultrasonic).", "Measured on SnO2 (rutile, P42/mnm): bulk modulus 218 GPa (K' assumed 7).", "Measured on SnO2 (rutile, P42/mnm): bulk modulus 211.73 GPa (298 K, isothermal, Hill average from single-crystal constants, ultrasonic pulse).", "Measured on SnO2 (tetragonal, P42/mnm): density 6950 kg/m³ (293 K).", "Measured on SnO2 (cassiterite (rutile type), P42/mnm): density 6.8 g/cm³.", "Measured on SnO2 (rutile, P42/mnm): density 6.85 g/cm³.", "Measured on SnO2 (P42/mnm): longitudinal speed of sound 7.05 km/s.", "Measured on SnO2 (rutile, P42/mnm): longitudinal speed of sound 7.02 km/s.", "Measured on SnO2 (P42/mnm): longitudinal speed of sound 7.046 km/s (single crystal, Voigt-Reuss-Hill average of ultrasonic elastic constants).", "Measured on SnO2 (P42/mnm): mean speed of sound 4.252 km/s (single crystal, Voigt-Reuss-Hill average of ultrasonic elastic constants).", "Measured on SnO2 (P42/mnm): mean speed of sound 4.184 km/s (polycrystal, ultrasonic).", "Measured on SnO2 (P42/mnm): shear modulus 101 GPa (single crystal, Voigt-Reuss-Hill average of ultrasonic elastic constants).", "Measured on SnO2 (rutile, P42/mnm): shear modulus 101.8 GPa.", "Measured on SnO2 (rutile, P42/mnm): shear modulus 101.67 GPa (298 K, Hill average from single-crystal constants, ultrasonic pulse).", "Measured on SnO2 (cassiterite, P42/mnm): transverse speed of sound 3.4 km/s.", "Measured on SnO2 (rutile, P42/mnm): transverse speed of sound 3.75 km/s (polycrystal).", "Measured on SnO2 (rutile, P42/mnm): transverse speed of sound 3.84 km/s."], "structure": {"cell": {"a": 4.721, "b": 5.758, "c": 15.903}, "sites": [["Sn", "4c", 0, 0.0297, 0.25], ["Sn", "8d", 0.0028, 0.3476, 0.084], ["O", "8d", 0.2082, 0.3745, 0.5294], ["O", "8d", 0.2128, 0.0719, 0.3622], ["O", "8d", 0.2271, 0.3035, 0.1949]], "relaxed_in": "r²SCAN", "starting_structure": "a calculated one from the Materials Project"}, "ground_state": {"method": "r²SCAN", "program": "dft", "energy_above_hull_meV_per_atom": 11, "magnetic_order": "none"}, "notes_on_the_results": {"notes": ["The remaining notes are on the crystal's structure and ground state.", "The crystal lies 11 meV per atom above another structure of this formula, one from the Materials Project in space group P4_2/mnm."]}, "run_times": {"this_property": ["r²SCAN relaxation in a fixed cell for the elastic constants, 7 runs (36 atoms, 50 k-points): from 24 s (4 steps) to 38 s (5 steps) on 16 vCPUs (AMD EPYC), summing to 3.7 min."]}}